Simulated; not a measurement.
{"formula": "NpO2", "space_group": "Fm-3m", "property": "dielectric response", "method": {"name": "r²SCAN finite displacements for the vibrations and the Born charges, by forces and Berry phases, and HSE06 perturbation theory for the electronic permittivity, at 0 K, in its magnetic order", "program": "dft", "known_error": "In our tests of this method on magnetic insulators in which HSE06 gave a value, most of them with a U, the electronic permittivity was typically 5% from the measured one (12 crystals, whose mean errors reached 10%), and the static one typically 7% (15, many measured at room temperature, whose mean errors reached 21%)."}, "notes": ["Perturbation theory here doesn't take r²SCAN with spin, so the electronic permittivity is HSE06's, on the same structure.", "The indices and the reflectance, at normal incidence, hold well below the gap and above the vibrations, and the polarisability is by Clausius and Mossotti's relation.", "The listed frequencies are harmonic, at Γ and transverse, with each degenerate set given once. Stability away from Γ wasn't calculated.", "The values leave out spin–orbit coupling.", "The remaining notes are on the crystal's structure and ground state.", "A partly filled 5f shell has several states in r²SCAN, and a calculation can end in one that is up to 0.1 eV per atom above the lowest, with another gap and another ranking of the magnetic orders.", "The ground state's moments on neptunium are the spins alone, without the orbital moments that spin–orbit coupling brings. The real moments on neptunium, and their order, may be quite different, or they may vanish.", "r²SCAN puts the filled 5f levels of neptunium too high and the empty ones too low, so the real gap may be much wider than r²SCAN's, as it was by 1.5 to 2 eV in our tests of three dioxides.", "With spin–orbit coupling a gap in r²SCAN is usually too narrow, so it needn't be nearer the real one than the gap without.", "r²SCAN can choose the wrong magnetic order, or give one to a crystal that really has none."], "caution": "Some of these results are doubtful; see the notes after them.", "structure": {"cell": {"a": 5.429}, "sites": [["Np", "4a", 0, 0, 0], ["O", "8c", 0.25, 0.25, 0.25]], "relaxed_in": "r²SCAN", "starting_structure": "a measured one from the Crystallography Open Database"}, "values": {"static_permittivity": 19.4, "electronic_permittivity": 5.1, "ionic_permittivity": 14.3, "refractive_index": 2.26, "principal_refractive_indices": [2.258, 2.258, 2.258], "birefringence": 0.0, "reflectance_below_the_gap": 0.149, "electronic_polarisability_Å3_per_formula_unit": 5.52, "static_permittivity_tensor": [[19.4, 0, 0], [0, 19.4, 0], [0, 0, 19.4]], "electronic_permittivity_tensor": [[5.1, 0, 0], [0, 5.1, 0], [0, 0, 5.1]], "born_charges_e": [{"site": "Np", "mean": 5.43}, {"site": "O", "mean": -2.71}], "infrared_active_frequencies_cm-1": [299], "permittivity_that_each_adds": [14.3], "other_optical_frequencies_cm-1": [441], "highest_polar_longitudinal_frequency_cm-1": 584}, "measured": ["Measured: zone-centre LO phonon 568 cm⁻¹ (1LO Raman band, Raman spectroscopy)."], "ground_state": {"method": "r²SCAN", "program": "dft", "energy_above_hull_meV_per_atom": 0, "magnetic_order": "ferromagnetic"}, "notes_on_the_results": {"notes": ["The ions' part of the static permittivity comes from the vibration at 299 cm⁻¹, whose kinetic energy is 88% O and 12% Np.", "The lowest optical vibration's kinetic energy is 88% O and 12% Np, and the highest one's 100% O.", "Where the gap without exact exchange is narrow or closed, as it is here, HSE06's electronic permittivity can be far off.", "The structure's symmetry forbids piezoelectricity.", "For comparison, the crystal was relaxed again and calculated wholly in PBEsol, with a U of 4 eV on Np. Its volume there is 0.6% smaller. Its gap on the k-mesh is then 2.30 eV. That gives a mean electronic permittivity of 5.63 and a static one of 18.0, with the lowest vibration at 314 cm⁻¹. That relaxation, and any run in PBEsol with phonons or Berry phases, count in this record's times, but not in its values."]}, "run_times": {"this_property": ["r²SCAN finite-difference Γ-point phonons with their ground state (3 atoms, 8×8×8 k-mesh, spin-polarised): 19 s on 4 vCPUs (AMD EPYC).", "r²SCAN single point with Berry-phase polarisation, 3 runs (3 atoms, 10×10×10 k-mesh, spin-polarised): 11 to 36 s each on 4 vCPUs (AMD EPYC), summing to 68 s.", "HSE06 single point (3 atoms, 6×6×6 k-mesh, spin-polarised): 16 s on 16 vCPUs (AMD EPYC).", "HSE06 DFPT permittivity and Born charges with their ground state (3 atoms, 6×6×6 k-mesh, spin-polarised): 44 s on 16 vCPUs (AMD EPYC).", "PBEsol+U single point, 5 runs (3 atoms, spin-polarised): from 2 s (6×6×6 k-mesh) to 6 s (1,024 k-points) on 4 vCPUs (AMD EPYC), summing to 15 s.", "PBEsol+U search for the lowest filling of the orbitals, 2 runs (3 atoms, 4×4×4 k-mesh, spin-polarised, light settings): 2 to 7 s each on 4 vCPUs (AMD EPYC).", "PBEsol+U relaxation (3 atoms, 6×6×6 k-mesh, spin-polarised, 4 steps): 7 s on 4 vCPUs (AMD EPYC).", "PBEsol+U single point with band energies, 2 runs (3 atoms, 1,024 k-points, spin-polarised): 6 s (bands at 87 k-points) and 6 s (bands at 36 k-points) on 4 vCPUs (AMD EPYC).", "PBEsol+U DFPT Γ-point phonons, permittivity and Born charges with their ground state (3 atoms, 7×7×7 k-mesh, spin-polarised): 47 s on 4 vCPUs (AMD EPYC).", "Together these used 28 vCPU-minutes."]}}